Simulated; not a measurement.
{"formula": "C7H13CoN12", "space_group": "P-1", "property": "Bader charges", "method": {"name": "r²SCAN+rVV10, with Bader's analysis of the density", "program": "our DFT code", "known_error": "In our tests on over 100 crystals, our DFT code's and VASP's mean charges of an element differed by 0.01 e in the median, and by about 0.3 e at most, in perchlorates, where our DFT code's match a calculation with all the electrons."}, "notes": ["Sites are numbered by element in the order of the structure's list, and are given only where an element's atoms differ by 0.05 e or more.", "A Bader charge is not an oxidation state: in a salt it's usually smaller, and in an alloy it also counts how the atoms share the space.", "Our own script averages the atoms' charges, and gives any maximum of the density on a bond between two like atoms of a non-metal or metalloid to those atoms.", "The remaining notes are on the crystal's structure and ground state.", "r²SCAN makes azides too stable beside N₂. So an azide can seem stable though the real one would release energy by giving off N₂.", "In a crystal of molecules, the gap in r²SCAN+rVV10 was typically 35 to 45% narrower than by G₀W₀ in our tests."], "structure": {"cell": {"a": 6.165, "b": 6.771, "c": 14.953, "alpha": 83.98, "beta": 79.12, "gamma": 85.46}, "sites": [["Co", "2i", 0.22, 0.3544, 0.2238], ["C", "2i", 0.0107, 0.0324, 0.1803], ["C", "2i", 0.084, 0.2167, 0.5479], ["C", "2i", 0.121, 0.4104, 0.6684], ["C", "2i", 0.134, 0.7084, 0.444], ["C", "2i", 0.1676, 0.097, 0.0937], ["C", "2i", 0.2137, 0.2791, 0.6048], ["C", "2i", 0.2149, 0.5765, 0.3791], ["N", "2i", 0.048, 0.7892, 0.7685], ["N", "2i", 0.091, 0.5188, 0.3229], ["N", "2i", 0.102, 0.5599, 0.1428], ["N", "2i", 0.1781, 0.5828, 0.0632], ["N", "2i", 0.2439, 0.6133, 0.9856], ["N", "2i", 0.3135, 0.1387, 0.3094], ["N", "2i", 0.3452, 0.1942, 0.1233], ["N", "2i", 0.42, 0.8275, 0.6006], ["N", "2i", 0.4255, 0.2196, 0.8752], ["N", "2i", 0.4498, 0.16, 0.3538], ["N", "2i", 0.4657, 0.3698, 0.8338], ["N", "2i", 0.4955, 0.5274, 0.7903], ["H", "2i", 0.0937, 0.9207, 0.2223], ["H", "2i", 0.0851, 0.206, 0.0503], ["H", "2i", 0.1201, 0.8284, 0.7023], ["H", "2i", 0.1361, 0.0302, 0.8338], ["H", "2i", 0.1627, 0.6984, 0.797], ["H", "2i", 0.1526, 0.1125, 0.4983], ["H", "2i", 0.2171, 0.4584, 0.7147], ["H", "2i", 0.2414, 0.7491, 0.4878], ["H", "2i", 0.2358, 0.972, 0.0545], ["H", "2i", 0.3847, 0.2249, 0.6007], ["H", "2i", 0.3844, 0.5161, 0.3703], ["H", "2i", 0.4495, 0.0854, 0.1475], ["H", "2i", 0.4405, 0.2726, 0.07]], "relaxed_in": "r²SCAN+rVV10", "starting_structure": "a measured one from the Crystallography Open Database"}, "values": {"mean_charges_e": {"Co": 1.32, "C": 0.23, "N": -0.45, "H": 0.19}, "charges_of_unlike_sites_e": {"C1": 0.31, "C2": -0.02, "C3": 0.5, "C4": -0.01, "C5": 0.32, "C6": -0.01, "C7": 0.5, "N1": -1.08, "N2": -1.3, "N3": -0.3, "N4": -0.23, "N5": -0.11, "N6": -0.3, "N7": -1.08, "N8": -0.14, "N9": -0.1, "N10": -0.23, "N11": -0.21, "N12": -0.34, "H1": 0.05, "H2": 0.06, "H3": 0.44, "H4": 0.07, "H5": 0.44, "H6": 0.09, "H7": 0.11, "H8": 0.11, "H9": 0.06, "H10": 0.08, "H11": 0.1, "H12": 0.44, "H13": 0.45}, "mean_basin_volumes_Å3": {"Co": 7.7, "C": 9.9, "N": 13.2, "H": 5.1}}, "ground_state": {"method": "r²SCAN+rVV10", "program": "our DFT code", "energy_above_hull_meV_per_atom": 262, "magnetic_order": "none"}, "run_times": {"this_property": ["Our DFT code, r²SCAN+rVV10 single point with Bader charges (66 atoms, 72 k-points): 74 s on 16 vCPUs (Intel Xeon)."]}}